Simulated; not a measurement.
{"formula": "Co2NbSn", "space_group": "Fm-3m", "property": "Mössbauer parameters", "of": {"nucleus": "119Sn"}, "method": {"name": "r²SCAN", "program": "dft", "known_error": "In our tests its isomer shifts missed 27 measured ones by 0.12 mm/s on average, and its splittings were typically a quarter off, and too large for tin(II)."}, "notes": ["The parameters are for atoms at rest. Velocities are for the γ ray of 23.87 keV.", "The hyperfine field rests on the calculated magnetic order, leaves out its orbital and dipolar parts, and isn't given as a value. At Sb in Pd₂MnSb it was 15% too large (Phys. Rev. C 13, OSTI 7362589).", "The isomer shift is against CaSnO₃ or SnO₂, from the density at the nucleus by a straight line that is fitted to the measured shifts of 27 sites. How well it ranks similar crystals hasn't been tested.", "The values leave out spin–orbit coupling.", "The remaining notes are on the crystal's structure and ground state.", "r²SCAN puts the magnetic metals Cr, Fe and Co too low in energy beside many of their compounds, so one that has been made can seem unstable, most of all where that element is among its competing phases.", "r²SCAN can give a metal moments that are too large, or that the real one lacks, and can choose the wrong order."], "structure": {"cell": {"a": 6.161}, "sites": [["Co", "8c", 0.25, 0.25, 0.25], ["Nb", "4a", 0, 0, 0], ["Sn", "4b", 0.5, 0.5, 0.5]], "relaxed_in": "r²SCAN", "starting_structure": "a measured one from the Crystallography Open Database"}, "values": {"sites": {"Sn": {"isomer_shift_mm_per_s": 1.1, "quadrupole_splitting_mm_per_s": 0, "contact_hyperfine_field_T": null}}}, "ground_state": {"method": "r²SCAN", "program": "dft", "energy_above_hull_meV_per_atom": 95, "magnetic_order": "ferromagnetic"}, "notes_on_the_results": {"notes": ["At Sn the calculation gives a contact hyperfine field of +19.2 T, counted as positive along the crystal's net spin moment.", "By Löwdin's projections, Sn's valence shell holds 1.26 s and 3.23 p electrons. These counts move charge from anions to cations, so they compare only between sites with like neighbours, and to about 0.03 electron. In a few test crystals an s electron was worth about +3.6 mm/s of shift, and a p electron −0.4."]}, "run_times": {"this_property": ["r²SCAN single point with electric field gradients (4 atoms, 26×26×26 k-mesh, spin-polarised): 26 s on 16 vCPUs (AMD EPYC).", "r²SCAN single point with electric field gradients (4 atoms, 19×19×19 k-mesh, spin-polarised): 35 s on 4 vCPUs (AMD EPYC).", "r²SCAN single point (4 atoms, 15×15×15 k-mesh, spin-polarised): 22 s on 4 vCPUs (AMD EPYC).", "Together these used 11 vCPU-minutes."]}}